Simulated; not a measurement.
{"formula": "K3YF6", "space_group": "P2_1/c", "property": "the electronic and static permittivities, Born charges and optical vibrations at Γ", "method": {"name": "the dielectric response, starting from the crystal as relaxed in LDA", "program": "our DFT code", "run_in": "LDA", "as_run": ["Our DFT code calculated the response to a field and the vibrations at Γ by perturbation theory in LDA, for the relaxed crystal."], "by_quantity": ["birefringence: LDA, of the electrons alone, at long wavelengths; in size", "refractive index: LDA, of the electrons alone, at long wavelengths"], "in_general": "Perturbation theory gives the electronic permittivity and, except in most magnets, the Born charges. Where it can't take the ground state's functional, another stands in. Harmonic vibrations give the ions' part. Against measurements, r²SCAN's electronic permittivity was typically 5% off (HSE06's 2%), at worst 31% high or 66% low, and the top frequency 3%. Across 120 crystals, r²SCAN's static permittivity was typically 4% off below 20, and 21% above. Our DFT code gives the electrons' response and force constants. A repeat uses VASP. Our own scripts take slopes where runs give only forces or Berry phases, impose symmetry and sum rules, find the modes, and apply Gonze and Lee's formulas."}, "notes": ["Our DFT code calculated the response to a field and the vibrations at Γ by perturbation theory in LDA, for the relaxed crystal."], "values": {"electronic_permittivity": 2.11, "static_permittivity": 9.8, "refractive_index": 1.452, "birefringence": 0.011, "lowest_optical_vibration_at_Γ_in_cm⁻¹": 33, "highest_vibration_at_Γ_without_the_longitudinal_shift_in_cm⁻¹": 480, "highest_vibration_at_Γ_with_the_longitudinal_shift_in_cm⁻¹": 488}, "structure": {"cell": {"a": 6.127, "b": 6.409, "c": 10.447, "beta": 123.92}, "sites": [["K", "2a", 0, 0, 0], ["K", "4e", 0.2191, 0.0584, 0.7419], ["Y", "2d", 0.5, 0, 0.5], ["F", "4e", 0.1658, 0.1803, 0.4469], ["F", "4e", 0.2456, 0.7314, 0.4194], ["F", "4e", 0.4004, 0.067, 0.2722]], "relaxed_in": "LDA", "starting_structure": "a calculated one from the Materials Project"}, "notes_on_the_results": {"notes": ["Electronic permittivity ε∞, with the ions held: 2.11 along b, and from 2.09 to 2.12 in the plane of a and c, with a mean of 2.11. Well below the gap and above the vibrations, the mean gives a refractive index of 1.452, and the birefringence is 0.011.", "Born charges in e, as means over directions: K1 +1.21, K2 +1.17, Y +3.39, F1 −1.16 (principal values −1.66, −0.92 and −0.89), F2 −1.16 (principal values −1.70, −0.92 and −0.86), F3 −1.15 (principal values −1.63, −1.00 and −0.83).", "Static permittivity, with the ions free and the cell held: 7.79 along b, and from 6.11 to 15.4 in the plane of a and c, with a mean of 9.78. Of the 7.67 that the ions add to the mean, 3.25 comes from the vibration at 47 cm⁻¹ (kinetic energy 61% F, 20% K and 19% Y) and 0.65 from that at 33 cm⁻¹ (55% F, 25% Y and 20% K). The polar vibrations' mean frequency, weighted by what each adds and taken over inverse squares, is 58 cm⁻¹.", "Optical vibrations at Γ, without the longitudinal shift, run from 33 to 480 cm⁻¹, and number 57. The lowest one's kinetic energy is 55% F, 25% Y and 20% K, and the highest one's 100% F. With the field that a long polar wave brings, the highest frequency in any direction is 488 cm⁻¹, and that vibration's kinetic energy is 71% F and 26% Y."]}, "run_times": {"this_calculation": ["Our DFT code, LDA DFPT Γ-point phonons, permittivity and Born charges with their ground state (20 atoms, 36 k-points, further k-points of its own for the field's response): 21 s on 16 vCPUs (AMD EPYC)."]}}